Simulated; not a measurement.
{"formula": "Cs2Cr2UO9(NO3)2", "space_group": "P-1", "property": "spin–orbit splittings at the band edges", "method": {"name": "r²SCAN with spin–orbit coupling", "program": "dft", "known_error": "In our tests on 11 semiconductors with no atom heavier than tellurium, r²SCAN's split-off energies were typically 5% under the measured ones (in Carrier and Wei, arXiv:cond-mat/0403409), while its gaps are usually too narrow, and its spin splittings have had only one test against measurement (Sakano et al., arXiv:1205.3005)."}, "notes": ["The bands, and so the gap, were made self-consistent with spin–orbit coupling, with no atom moved.", "The crystal has an inversion, which with time reversal keeps every level twofold, so no band's spins are split.", "Coordinates of k are in the reciprocal axes of the conventional cell.", "The remaining notes are on the crystal's structure and ground state.", "Where empty 5f levels set the gap, that in r²SCAN can be far narrower than a hybrid functional's, and we haven't tested it against measurement.", "With spin–orbit coupling a gap in r²SCAN is usually too narrow, so it needn't be nearer the real one than the gap without."], "caution": "The crystal's structure or ground state is in some doubt; see the notes after the results.", "values": {"r²SCAN_gap_without_the_coupling_eV": 2.6, "r²SCAN_gap_with_the_coupling_eV": 2.48, "valence_top_at": "Γ", "conduction_bottom_at": "zone-boundary point k = (0.5, 0, −0.5)", "valence_spin_splitting_meV": 0, "valence_spin_splitting_coefficient_α_eV_Å": 0, "conduction_spin_splitting_meV": 0, "conduction_spin_splitting_coefficient_α_eV_Å": 0}, "structure": {"cell": {"a": 8.227, "b": 8.381, "c": 11.883, "alpha": 71.27, "beta": 88.65, "gamma": 79.13}, "sites": [["Cs", "2i", 0.1891, 0.3584, 0.3947], ["Cs", "2i", 0.2285, 0.0952, 0.0663], ["Cr", "2i", 0.3188, 0.8098, 0.4518], ["Cr", "2i", 0.4906, 0.6757, 0.2564], ["U", "2i", 0.2793, 0.7685, 0.7726], ["N", "2i", 0.1429, 0.1407, 0.7271], ["N", "2i", 0.1854, 0.5626, 0.0104], ["O", "2i", 0.0835, 0.7529, 0.7221], ["O", "2i", 0.0929, 0.2924, 0.7084], ["O", "2i", 0.1248, 0.027, 0.8256], ["O", "2i", 0.1309, 0.4779, 0.1013], ["O", "2i", 0.1532, 0.7259, 0.9738], ["O", "2i", 0.1728, 0.7045, 0.4732], ["O", "2i", 0.2198, 0.0816, 0.6506], ["O", "2i", 0.2605, 0.9933, 0.3545], ["O", "2i", 0.2758, 0.4945, 0.9437], ["O", "2i", 0.3029, 0.6935, 0.2174], ["O", "2i", 0.3764, 0.8315, 0.5773], ["O", "2i", 0.4046, 0.5146, 0.7358], ["O", "2i", 0.4344, 0.1738, 0.8358], ["O", "2i", 0.4711, 0.7867, 0.8284], ["O", "2i", 0.4917, 0.6958, 0.4]], "relaxed_in": "r²SCAN", "starting_structure": "a measured one from the Crystallography Open Database"}, "ground_state": {"method": "r²SCAN", "program": "dft", "energy_above_hull_meV_per_atom": 0, "magnetic_order": "none"}, "notes_on_the_results": {"notes": ["Without the coupling, neither edge is a threefold level that lies clear of the other bands, so no split-off energy is given.", "The remaining notes are on the crystal's structure and ground state.", "The ground state's band edges weren't searched for again with spin–orbit coupling, so its gap with that may be too wide."]}, "run_times": {"this_property": ["r²SCAN+SOC single point with band energies (44 atoms, 18 k-points, with a search for the band edges over many further k-points): 69 s on 16 vCPUs (AMD EPYC)."]}}